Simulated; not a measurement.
{"formula": "CaRu(BO3)2", "space_group": "R-3", "property": "altermagnetism and spin splitting", "method": {"name": "r²SCAN", "program": "dft", "known_error": "Its classing of a given order agreed with a second analysis for all 137 antiferromagnets in our tests, so it is as sure as the calculated order and structure."}, "notes": ["These values belong to the calculated collinear order, which may well not be the real one, and another order would have others.", "The remaining notes are on the crystal's structure and ground state.", "r²SCAN can choose the wrong magnetic order, or give one to a crystal that really has none."], "caution": "The crystal's structure or ground state is in some doubt; see the notes after the results.", "values": {"is_altermagnet": false, "largest_spin_moment_within_a_sphere_μB": 1.18}, "structure": {"cell": {"a": 4.806, "c": 15.881}, "sites": [["Ca", "3a", 0, 0, 0], ["Ru", "3b", 0, 0, 0.5], ["B", "6c", 0, 0, 0.2369], ["O", "18f", 0.0333, 0.3013, 0.2403]], "relaxed_in": "r²SCAN", "starting_structure": "a calculated one from the Open Quantum Materials Database"}, "ground_state": {"method": "r²SCAN", "program": "dft", "energy_above_hull_meV_per_atom": 69, "magnetic_order": "antiferromagnetic"}, "notes_on_the_results": {"notes": ["In the calculated order, spins are opposed in 2/3 of the Ru–Ru pairs at 4.81 Å and in 2/3 at 5.98 Å. The real crystal's pattern can be another.", "It isn't an altermagnet, since a translation takes one spin's atoms to the other's, which makes the two spins' bands the same at every k-point. None of the orders that were searched is one.", "The remaining notes are on the crystal's structure and ground state.", "In its magnetic order, a distortion strains the crystal by up to 1.1% and shifts atoms by up to 0.02 Å, which is averaged out in the structure that is given.", "Without a U, the gap in r²SCAN of a compound with moments on an open d shell can be several times too narrow.", "The ground state leaves out spin–orbit coupling, which is strong on Ru, and can change or remove the moments, and with them the order and any gap."]}}